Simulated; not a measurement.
{"formula": "NpPd2Au3", "space_group": "Imm2", "property": "orbital make-up of the electronic states", "method": {"name": "r²SCAN, with Löwdin's projections of the states", "program": "our DFT code", "known_error": "In our tests on 61 crystals, our DFT code and VASP agreed within 0.05 eV on a centre and 1 point on a share nine times in ten, but another choice of orbitals often changes a share by 10 to 60% of itself, and typically moves a centre by 0.1 eV, or by 0.3 for an early metal's d and 0.7 for a metal's p."}, "notes": ["Our DFT code projects the states on free atoms' orbitals, made orthogonal by Löwdin's method, and our own script averages over energy, so counts and shares are approximate.", "A shell's centre is the mean energy of the middle 80% of its filled states, over all its element's atoms, and its marks are the means around their 10% and 90% points. Its count includes its share of the bonds, so a formally empty shell has one too.", "Energies are from the Fermi level, and states are counted down to −12 eV, or −17 for Np 6d. A shell may have gaps between its marks, so its centre is a mean and needn't be a level. Weight in a distant band can pull a mark far out, and the centre too.", "In reality the 5f states of Np are much changed by spin–orbit coupling and by correlation, which are left out, so their figures are only a rough guide.", "Densities of states are of both spins, and are converged to about 5%, except beside narrow peaks and in dips. Those at the Fermi level are averaged over about 0.1 eV, so beside a steep edge they take in its tail.", "The d shell of Np is wide enough to take in part of the neighbours' states, so its weight in the filled states and at the Fermi level can be too high.", "These states are calculated without spin–orbit coupling, which would split Au 5d.", "The remaining notes are on the crystal's structure and ground state.", "A partly filled 5f shell has several states in r²SCAN, and a calculation can end in one that is up to 0.1 eV per atom above the lowest, with another gap and another ranking of the magnetic orders. In our tests, r²SCAN's volumes for metals with moments on uranium, plutonium or americium ran from 6% too small to 15% too large.", "The ground state's moments on neptunium are the spins alone, without the orbital moments that spin–orbit coupling brings. The real moments on neptunium, and their order, may be quite different, and in many such metals they vanish.", "DFT can miss strong correlation in the 5f bands of neptunium, so the real states at the Fermi level may be quite different.", "r²SCAN can give a metal moments that are too large, or that the real one lacks, and can choose the wrong order."], "caution": "Some of these results are doubtful; see the notes after them.", "values": {"filled_shells": {"Np 6d": {"electrons_per_atom": 2.3, "centre_eV": -3.46, "lower_mark_eV": -6.2, "upper_mark_eV": -1.0}, "Np 5f": {"electrons_per_atom": 4.2, "centre_eV": -0.84, "lower_mark_eV": -2.1, "upper_mark_eV": -0.6}, "Pd 4d": {"electrons_per_atom": 9.4, "centre_eV": -2.72, "lower_mark_eV": -5.2, "upper_mark_eV": -1.3}, "Au 5d": {"electrons_per_atom": 9.6, "centre_eV": -4.59, "lower_mark_eV": -6.2, "upper_mark_eV": -2.5}}, "states_at_the_fermi_level_per_eV_per_atom": 0.2, "mean_states_per_eV_per_atom_in_ranges_from_the_fermi_level": {"−1.5 to 0 eV": 0.89, "−0.3 to 0 eV": 0.2, "0 to 0.3 eV": 0.24, "0 to 1.5 eV": 0.61}, "shares_at_the_fermi_level_percent": {"Pd 4d": 19, "Np 6d": 16, "Np 5f": 14, "Au 5d": 9, "the rest": 42}, "states_at_the_fermi_level_per_eV_per_atom_of_its_element": {"Np 6d": 0.19, "Np 5f": 0.17, "Pd 4d": 0.11, "Au 5d": 0.037}}, "structure": {"cell": {"a": 5.408, "b": 5.479, "c": 7.64}, "sites": [["Np", "2a", 0, 0, 0], ["Pd", "4d", 0, 0.2497, 0.3721], ["Au", "2b", 0, 0.5, 0.7445], ["Au", "4c", 0.2492, 0, 0.6209]], "relaxed_in": "r²SCAN", "starting_structure": "a guess, made by putting other elements into another crystal's structure, and relaxing or resizing it with learned potentials"}, "ground_state": {"method": "r²SCAN", "program": "our DFT code", "energy_above_hull_meV_per_atom": 0, "magnetic_order": "antiferromagnetic", "kind_of_order_is_decided_in_this_method": false}, "notes_on_the_results": {"notes": ["Within 1.5 eV of the Fermi level the density of states, per eV and atom and averaged over about 0.1 eV, is highest (2.42) at −0.75 eV. It stays above half of that from −0.88 to −0.58 eV. Within 1.5 eV of the Fermi level it is lowest (0.19) at −0.10 eV.", "The rest of the states lies in shells that aren't named, such as most elements' outer s, or in no orbital, as between the atoms. At the Fermi level it is so large that the named shells are a poor description. Most metals' empty p shells aren't projected on, so their neighbours' counts and shares take in part of that weight.", "The remaining notes are on the crystal's structure and ground state.", "Spin–orbit coupling takes the ground state's density of states at the Fermi level from 0.20 to 0.24 per eV per atom.", "Its orders lie further apart than couplings of spins could put them, mostly by their fillings of the 5f orbitals, so the order is in doubt."]}, "run_times": {"this_property": ["Our DFT code, r²SCAN single point with density of states (12 atoms, 256 k-points, 1,568-point k-mesh for the density of states, spin-polarised): 14 min on 16 vCPUs (Intel Xeon)."]}}